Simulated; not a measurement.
{"formula": "CsLiN2H4S2O6", "space_group": "P-1", "property": "band gap under pressure", "method": {"name": "r²SCAN, from cells of slightly less and more volume with the shape and atoms relaxed, at 0 K", "program": "dft", "known_error": "In our tests of r²SCAN on nine mostly stiff crystals without moments, the gap's dE/d ln V was on average 1.0 eV from the measured one and its dE/dP 7 meV per GPa, though a soft crystal's error per GPa can be many times that."}, "notes": ["The remaining notes are on the crystal's structure and ground state.", "The gap in r²SCAN is typically 20 to 30% too narrow, by our tests."], "values": {"gap_slope_with_pressure_meV_per_GPa": 207, "gap_slope_with_log_volume_eV": -3.39, "least_direct_gap_slope_with_log_volume_eV": -4.82, "hydrostatic_bulk_modulus_GPa": 16.4}, "structure": {"cell": {"a": 5.524, "b": 7.889, "c": 9.917, "alpha": 75.34, "beta": 76.34, "gamma": 87.4}, "sites": [["Cs", "2i", 0.1919, 0.2514, 0.0885], ["Li", "2i", 0.3537, 0.1123, 0.7092], ["N", "2i", 0.1352, 0.605, 0.3489], ["N", "2i", 0.1507, 0.8444, 0.5512], ["H", "2i", 0.0224, 0.4655, 0.6391], ["H", "2i", 0.1099, 0.7731, 0.4857], ["H", "2i", 0.1926, 0.9708, 0.4945], ["H", "2i", 0.2827, 0.5244, 0.3606], ["S", "2i", 0.1976, 0.7429, 0.1882], ["S", "2i", 0.3941, 0.7595, 0.6127], ["O", "2i", 0.0237, 0.1481, 0.8138], ["O", "2i", 0.2439, 0.6482, 0.0764], ["O", "2i", 0.3234, 0.5784, 0.6866], ["O", "2i", 0.3858, 0.2271, 0.507], ["O", "2i", 0.4173, 0.8417, 0.1849], ["O", "2i", 0.4265, 0.867, 0.708]], "relaxed_in": "r²SCAN", "starting_structure": "a measured one from the Crystallography Open Database"}, "ground_state": {"method": "r²SCAN", "program": "dft", "energy_above_hull_meV_per_atom": 73, "band_gap_eV": 6.18, "magnetic_order": "none"}, "notes_on_the_results": {"notes": ["With 2% less and more volume (steps of 0.02 in ln V), and the shape and atoms relaxed, the pressure changes by +0.34 and −0.32 GPa, which is a bulk modulus of 16.4 GPa. Each 1% of volume changes a by 0.01%, b by 0.30% and c by 0.46%, and the angles too.", "The r²SCAN gap changes by +65 meV when squeezed and by −71 meV when stretched, so dE/d ln V is −3.39 eV and dE/dP is 207.1 meV per GPa.", "The least direct gap changes by +100 meV when squeezed and by −93 meV when stretched, so its dE/d ln V is −4.82 eV and its dE/dP is 294.4 meV per GPa."]}, "run_times": {"this_property": ["r²SCAN relaxation in a fixed cell, 11 runs (32 atoms, 96 k-points): from 28 s (7 steps) to 95 s (8 steps) on 16 vCPUs, summing to 12 min.", "r²SCAN single point with band energies, 3 runs (32 atoms, 24 k-points, bands at 77 k-points): 11 to 26 s each on 16 vCPUs, summing to 59 s.", "Together these used 3.5 vCPU-hours."]}}